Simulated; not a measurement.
{"formula": "Ti2CN", "space_group": "R-3m", "property": "phonon spectrum", "method": {"name": "harmonic phonons by finite displacements in r²SCAN", "program": "The DFT code for the forces and phonopy 4.13 for the interpolation, with our own scripts for the force constants and sums", "known_error": "In our tests on crystals that r²SCAN makes metals without moments, the entropy at 298 K was typically 2% from the measured one and at worst 13% too low (13 crystals), the highest optical frequency at Γ, without any longitudinal shift, typically 4% and at worst 14% (14), and the zone's boundary wasn't tested."}, "notes": ["The force constants are from frozen waves at 8 distinct wavevectors, on a superlattice that is at least 12 Å across.", "The electrons are smeared by 0.15 eV, which weakens any anomaly that comes from the Fermi surface.", "The sums over the modes are given whether or not the crystal survives to each temperature, and leave out anharmonicity, thermal expansion and the electrons' part.", "The k-points can move a metal's low modes far: in our tests a denser mesh raised one by half in one metal, and made a large imaginary one real in another.", "An instability that the Fermi surface causes between the calculated wavevectors could be missed, as could a weak one to a uniform strain.", "The Debye temperature is that of a Debye spectrum with the same mean frequency, and can lie far from the usual one, which rests on the sound waves.", "The dispersion's lines are in the reciprocal axes of the conventional cell, and run from Γ up to the wave that doubles the primitive cell. A point with * is interpolated, which is least sure for the lowest branches, and can make a real mode imaginary.", "Wavevectors q are in the reciprocal axes of the conventional cell."], "caution": "The crystal's structure or ground state is in some doubt; see the notes after the results.", "values": {"has_imaginary_modes": false, "highest_frequency_cm-1": 717, "optical_frequencies_at_gamma_cm-1": [222, 222, 426, 487, 487, 530, 610, 610, 715], "frequencies_at_zone_boundary_cm-1": {"q = (0, 0, 3/2)": [156, 156, 188, 188, 282, 308, 473, 473, 549, 597, 597, 651], "q = (0, 1/2, 1)": [223, 232, 291, 293, 336, 430, 499, 523, 543, 607, 624, 717], "q = (1/2, 0, 1/2)": [259, 260, 263, 272, 362, 366, 498, 527, 569, 598, 615, 683]}, "dispersion_cm-1": {"(ζ, 0, 0)": {"ζ = 0": [0, 0, 0, 222, 222, 426, 487, 487, 530, 610, 610, 715], "ζ = 3/8*": [203, 229, 268, 316, 333, 357, 493, 524, 551, 601, 626, 668], "ζ = 3/4": [186, 210, 215, 243, 280, 354, 482, 498, 514, 600, 608, 653], "ζ = 9/8*": [132, 139, 191, 233, 249, 358, 472, 491, 533, 590, 607, 661], "ζ = 3/2": [223, 232, 291, 293, 336, 430, 499, 523, 543, 607, 624, 717]}, "(ζ, ζ, 0)": {"ζ = 0": [0, 0, 0, 222, 222, 426, 487, 487, 530, 610, 610, 715], "ζ = 1/6*": [160, 185, 254, 292, 300, 355, 494, 521, 521, 609, 629, 647], "ζ = 1/4": [198, 274, 282, 313, 316, 353, 510, 521, 535, 615, 632, 662], "ζ = 1/3*": [249, 260, 290, 322, 329, 352, 529, 532, 537, 619, 648, 653], "ζ = 1/2": [223, 232, 291, 293, 336, 430, 499, 523, 543, 607, 624, 717]}, "(0, 0, ζ)": {"ζ = 0": [0, 0, 0, 222, 222, 426, 487, 487, 530, 610, 610, 715], "ζ = 3/8*": [50, 50, 78, 219, 219, 417, 485, 485, 531, 608, 608, 707], "ζ = 3/4*": [96, 96, 154, 212, 212, 391, 481, 481, 536, 604, 604, 687], "ζ = 9/8*": [135, 135, 199, 199, 228, 351, 476, 476, 544, 599, 599, 663], "ζ = 3/2": [156, 156, 188, 188, 282, 308, 473, 473, 549, 597, 597, 651]}}, "density_of_states": {"bin_width_cm-1": 40, "percent_of_modes": [0, 0, 1, 2, 4, 9, 12, 9, 9, 4, 1, 1, 13, 11, 2, 14, 7, 2]}, "mean_frequency_cm-1": 423, "mean_frequency_by_element_cm-1": {"Ti": 280, "C": 616, "N": 515}, "debye_temperature_of_the_mean_frequency_K": 811, "widest_gap_cm-1": 41, "branch_groups": [{"branches": 6, "range_cm-1": [0, 430], "kinetic_energy_percent": {"Ti": 97}}, {"branches": 3, "range_cm-1": [471, 569], "kinetic_energy_percent": {"N": 92}}, {"branches": 3, "range_cm-1": [588, 717], "kinetic_energy_percent": {"C": 92}}], "zero_point_energy_meV_per_atom": 78.6, "vibrational_free_energy_meV_per_atom": {"50 K": 79, "100 K": 78, "200 K": 73, "298 K": 63, "600 K": -4, "1000 K": -147}, "vibrational_entropy_J_per_K_mol_atoms": {"50 K": 0.2, "100 K": 1.8, "200 K": 7.6, "298 K": 13.7, "600 K": 28.0, "1000 K": 40.0}, "isochoric_heat_capacity_J_per_K_mol_atoms": {"50 K": 0.7, "100 K": 4.6, "200 K": 12.7, "298 K": 17.6, "600 K": 22.7, "1000 K": 24.1}, "isochoric_specific_heat_at_298_K_J_per_g_K": 0.579, "mean_on_site_force_constant_N_per_m": {"Ti": 239, "C": 272, "N": 222}, "rms_displacement_along_one_axis_at_298_K_Å": {"Ti": 0.054, "C": 0.057, "N": 0.058}, "rms_displacement_along_one_axis_at_0_K_Å": {"Ti": 0.037, "C": 0.049, "N": 0.049}, "rms_displacement_by_axis_at_298_K_Å": {"Ti": {"c": 0.053, "perpendicular to c": 0.055}, "C": {"c": 0.056, "perpendicular to c": 0.057}, "N": {"c": 0.057, "perpendicular to c": 0.058}}}, "structure": {"cell": {"a": 3.023, "c": 14.855}, "sites": [["Ti", "6c", 0, 0, 0.2508], ["C", "3a", 0, 0, 0], ["N", "3b", 0, 0, 0.5]], "relaxed_in": "r²SCAN", "starting_structure": "a calculated one from the Materials Project"}, "ground_state": {"method": "r²SCAN", "program": "dft", "energy_above_hull_meV_per_atom": 8, "magnetic_order": "none"}, "notes_on_the_results": {"notes": ["The zone's boundary is listed only where a wave doubles the cell. The softest mode there has 92% of its kinetic energy on Ti, and moves the atoms mostly perpendicular to c. Ti moves furthest.", "The remaining notes are on the crystal's structure and ground state.", "The crystal lies 8 meV per atom above another structure of this formula, one from our own calculations in space group I4_1/amd."]}, "run_times": {"this_property": ["r²SCAN single point, 18 runs: from 16 s (4 atoms, 4,000 k-points) to 6.7 min (16 atoms, 1,000 k-points) on 4 vCPUs, summing to 32 min.", "r²SCAN single point, 4 runs: from 4 s (8 atoms, 2,000 k-points) to 5 s (16 atoms, 1,000 k-points) on one H100 GPU, summing to 15 s.", "r²SCAN single point, 12 runs: from 25 s (8 atoms, 2,000 k-points) to 1.7 min (16 atoms, 1,000 k-points) on 16 vCPUs, summing to 11 min.", "phonopy, phonon spectrum and thermal properties from given force constants (4 atoms): 2 s on 4 vCPUs (AMD EPYC).", "phonopy, phonon density of states from given force constants (4 atoms): 2 s on 4 vCPUs (AMD EPYC).", "phonopy, phonon dispersion from given force constants (4 atoms): 1 s on 4 vCPUs (Intel Xeon).", "Together these used 4.9 vCPU-hours and 15 s of an H100."]}}